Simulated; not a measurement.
{"formula": "RbAsO2", "space_group": "Pbcm", "property": "band gap", "method": {"name": "HSE06, without phonons or spin–orbit coupling, but for the values that name the coupling", "program": "dft"}, "notes": ["Coordinates of k are in the reciprocal axes of the conventional cell."], "structure": {"cell": {"a": 7.433, "b": 7.807, "c": 5.486}, "sites": [["Rb", "4d", 0.139, 0.1011, 0.25], ["As", "4d", 0.3494, 0.6357, 0.25], ["O", "4c", 0.7688, 0.25, 0], ["O", "4d", 0.2236, 0.4558, 0.25]], "relaxed_in": "r²SCAN", "starting_structure": "a measured one from the Crystallography Open Database"}, "values": {"band_gap_eV": 5.18, "gap_type": "direct", "valence_top_at": "zone-boundary point k = (0.5, 0, 0.5)", "conduction_bottom_at": "zone-boundary point k = (0.5, 0, 0.5)", "least_direct_gap_eV": 5.18, "band_gap_with_spin_orbit_eV": 5.18}, "ground_state": {"method": "r²SCAN", "program": "dft", "energy_above_hull_meV_per_atom": 0, "band_gap_eV": 4.31, "magnetic_order": "none"}, "notes_on_the_results": {"notes": ["The conduction bands are as low at the zone-boundary point k = (0, 0, 0.5), to within 0.01 eV.", "Spin–orbit coupling doesn't change the gap in r²SCAN on this structure, and so is taken not to change HSE06's."], "on_the_method": {"known_error": "In our tests on crystals other than halides to which it gave 4 to 6 eV, HSE06 missed 14 measured band gaps by 0.4 eV on average, nearly always too narrow, and 28 edges of absorption by as much, either way."}}, "run_times": {"this_property": ["HSE06 single point (16 atoms, 16 k-points): 7 s on 16 vCPUs (AMD EPYC).", "r²SCAN+SOC single point with band energies (16 atoms, 45 k-points, with a search for the band edges over many further k-points): 30 s on 16 vCPUs (AMD EPYC).", "Together these used 9.9 vCPU-minutes.", "Of these, the runs added for a study of the band edges with spin–orbit coupling (methods run: r²SCAN+SOC) used 8.0 vCPU-minutes.", "A calculation may also rest on runs that weren't added for it."]}}